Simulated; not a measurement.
{"formula": "Ba2Pt4AuIn3", "space_group": "P-4m2", "property": "Mössbauer parameters", "of": {"nucleus": "197Au"}, "method": {"name": "r²SCAN", "program": "dft", "known_error": "Those of linear gold(I) were 11 to 38% too small, and those of square-planar gold(III) up to 1.9 mm/s off, most of all where the measured one is near zero."}, "notes": ["Spin–orbit coupling is left out, which can move the gradients at and beside Pt, Au and In. In our tests it moved some heavy elements' by next to nothing, and Bi's in Bi₂Se₃ by over half.", "The line was fitted to shifts from −1.47 to +2.45 mm/s, so one outside that range may be further off."], "structure": {"cell": {"a": 4.731, "c": 10.758}, "sites": [["Ba", "2g", 0, 0.5, 0.249], ["Pt", "1a", 0, 0, 0], ["Pt", "1b", 0.5, 0.5, 0], ["Pt", "2g", 0, 0.5, 0.6336], ["Au", "1c", 0.5, 0.5, 0.5], ["In", "1d", 0, 0, 0.5], ["In", "2g", 0, 0.5, 0.8807]], "relaxed_in": "r²SCAN", "starting_structure": "a calculated one from the Alexandria database"}, "values": {"sites": {"Au": {"isomer_shift_mm_per_s": null, "quadrupole_splitting_mm_per_s": 0.5, "Vzz_1e21_V_per_m2": 4.69, "asymmetry": 0, "Vzz_axis": "along c"}}}, "ground_state": {"method": "r²SCAN", "program": "dft", "energy_above_hull_meV_per_atom": 61, "magnetic_order": "none"}, "notes_on_the_results": {"notes": ["The parameters are for atoms at rest. Velocities are for the γ ray of 77.3 keV. The splitting has the sign of eQVzz, for the ground level's tabulated quadrupole moment Q of +547 mb (Stone, IAEA, INDC(NDS)-0833, 2021).", "At Au the isomer shift comes out as +2.62 mm/s.", "By Löwdin's projections in the DFT code, Au's d orbitals hold 9.70 electrons, and dxy + dx²−y² − (dxz + dyz)/2 − dz² is −0.03, with z along the axis of Vzz. These counts move charge from anions to cations, so they compare only between sites with like neighbours, and to about 0.03 electron. A positive imbalance makes Vzz more positive, but uneven p orbitals, which aren't counted, often outweigh it.", "The isomer shift is against a source in Pt, from the density at the nucleus by a straight line that is fitted to the measured shifts of 12 sites. It misses those by nearly a fifth of their range, so the shift isn't given as a value."]}, "run_times": {"this_property": ["r²SCAN single point with electric field gradients (10 atoms, 1,620 k-points): 3.4 min on 4 vCPUs (Intel Xeon).", "r²SCAN single point with electric field gradients on a coarser k-mesh as a check (10 atoms, 768 k-points): 59 s on 4 vCPUs (Intel Xeon).", "r²SCAN single point (10 atoms, 384 k-points): 38 s on 4 vCPUs (AMD EPYC).", "Together these used 20 vCPU-minutes."]}}